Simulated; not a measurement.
{"formula": "Hf4MnIn", "space_group": "C2/c", "property": "relaxed structure and formation energy", "method": {"name": "r²SCAN", "program": "dft", "known_error": "On magnetic metals in our tests, it missed measured formation enthalpies by 0.08 eV per atom and volumes by 2% on average. Its competing phases and elements may have used any of our builds. Put on one zero, their energies agreed within 0.13 meV per atom in nine of ten, but about one magnetic run in fifty ended in another state."}, "notes": ["A learned potential took the relaxation's first steps, and DFT finished it. No distortion of lower symmetry was looked for, except any that an order of spins or orbitals brings, so the crystal may be unstable against one.", "The values with spin–orbit coupling rest on a further run, with no atom moved and the spins started along c. All the others leave it out.", "The hull is built from a list of measured and predicted phases of these elements, in the same method. Most of those were relaxed by a learned potential and then loosely by DFT, which in a few left the potential's cell as it was.", "In our tests the cohesive energies of 22 transition metals missed by 0.4 eV per atom on average, and a compound carries its elements' errors in proportion.", "The states at the Fermi level are averaged over about 0.1 eV.", "A label such as Hf1 counts that element's sites, in the structure's order.", "Our list of phases has no other structure of this formula, so none was compared.", "r²SCAN can give a metal moments that are too large, or that the real one lacks, and can choose the wrong order."], "structure": {"cell": {"a": 8.059, "b": 12.248, "c": 5.439, "beta": 109.81}, "sites": [["Hf", "8f", 0.1087, 0.1763, 0.0606], ["Hf", "8f", 0.2217, 0.418, 0.3578], ["Mn", "4e", 0, 1.0003, 0.25], ["In", "4e", 0, 0.6196, 0.25]], "relaxed_in": "r²SCAN", "before_relaxation": {"source": "a calculated one from the Alexandria database", "space_group": "C2/c", "cell": {"a": 8.106, "b": 12.077, "c": 5.538, "beta": 109.89}, "sites": [["Hf", "8f", 0.11, 0.1697, 0.0594], ["Hf", "8f", 0.2284, 0.4191, 0.3649], ["Mn", "4e", 0, 0.9997, 0.25], ["In", "4e", 0, 0.6207, 0.25]]}}, "values": {"formation_energy_eV_per_atom": -0.057, "energy_above_hull_meV_per_atom": 115, "cohesive_energy_eV_per_atom": 5.24, "band_gap_eV": 0.0, "states_at_fermi_level_per_eV_per_atom": 0.84, "unenhanced_sommerfeld_coefficient_mJ_per_K2_per_mol_of_atoms": 1.97, "density_g_per_cm3": 11.62, "volume_Å3_per_atom": 21.05, "magnetic_order": "antiferromagnetic", "kind_of_order_is_decided_in_this_method": true, "net_moment_μB_per_formula_unit": 0.0, "formation_energy_with_spin_orbit_eV_per_atom": -0.061, "band_gap_with_spin_orbit_eV": 0.0, "states_at_fermi_level_with_spin_orbit_per_eV_per_atom": 0.85, "dimensions_of_bonding": 3, "is_polar": false, "nearest_neighbours_Å": {"Hf–Mn": 2.66, "Hf–In": 2.98}, "neighbours": {"Hf1": "2 Mn at 2.66 and 2.70 Å (61° apart), 2 In at 2.98 and 3.05 Å and 8 Hf at 3.12 to 3.42 Å", "Hf2": "2 Mn at 2.70 and 2.71 Å (60° apart), 3 In (1 at 2.99, 1 at 3.21 and 1 at 3.25 Å) and 8 Hf at 3.15 to 3.42 Å", "Mn": "8 Hf (2 at 2.66, 4 at 2.70 and 2 at 2.71 Å) and 2 Mn at 2.72 Å", "In": "10 Hf at 2.98 to 3.25 Å"}, "shortest_distances_of_other_pairs_Å": {"In–In": 4.0}, "lowest_mixture_of_other_formulas": [{"formula": "Hf3In", "space_group": "I4/mmm", "share_of_atoms": 0.667, "formation_energy_eV_per_atom": -0.185, "structure_is_by_analogy": true}, {"formula": "HfMn2", "space_group": "P6_3/mmc", "share_of_atoms": 0.25, "formation_energy_eV_per_atom": -0.192, "structure_is_from": "the Materials Project"}, {"formula": "Hf", "share_of_atoms": 0.083}], "energy_above_that_mixture_meV_per_atom": 115}, "notes_on_the_results": {"notes": ["The formation energy is relative to hcp Hf, antiferromagnetic δ-Mn (lower in r²SCAN than its usual form) and tetragonal In."]}, "run_times": {"relaxation_and_ground_state": ["The learned potential PET-OMat, first guess at the structure, which DFT may not use (12 atoms): 10 s on 4 vCPUs (AMD EPYC).", "r²SCAN single point, 2 runs (12 atoms): 32 s (135 k-points, light settings) and 74 s (36 k-points, spin-polarised) on 4 vCPUs (Intel Xeon).", "r²SCAN single point, 24 runs (spin-polarised): from 14 s (12 atoms, 192 k-points, light settings) to 3.0 min (48 atoms, 48 k-points, light settings) on 16 vCPUs, summing to 26 min.", "r²SCAN relaxation, 3 runs: from 33 s (12 atoms, 150 k-points, 7 steps) to 2.5 min (24 atoms, 90 k-points, spin-polarised, 5 steps) on 16 vCPUs (Intel Xeon), summing to 4.8 min.", "r²SCAN single point, 4 runs (12 atoms, spin-polarised, light settings): from 36 s (144 k-points) to 81 s (160 k-points) on 16 vCPUs, summing to 4.1 min.", "r²SCAN single point with band energies (24 atoms, 180 k-points, bands at 162 k-points, spin-polarised): 5.6 min on 16 vCPUs (Intel Xeon).", "r²SCAN single point with density of states (24 atoms, 40 k-points, 320-point k-mesh for the density of states, spin-polarised): 88 s on 16 vCPUs (Intel Xeon).", "r²SCAN+SOC single point with density of states (24 atoms, 40 k-points, 320-point k-mesh for the density of states): 9.5 min on 16 vCPUs (Intel Xeon).", "Together these used 14 vCPU-hours."]}}